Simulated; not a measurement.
{"formula": "LiYGa4", "space_group": "P-6m2", "property": "surface energy and work function", "of": {"face": "(0 0 0 1)", "terminations": ["Li, with Ga at 1.31 Å beneath it as cut", "Ga, with Ga at 0.61 Å and Y at 2.15 Å beneath it as cut"]}, "method": {"name": "r²SCAN on a slab", "program": "dft", "known_error": "In our r²SCAN tests, work functions were 0.2 eV too low on average and up to 0.7 (37 faces of 16 crystals), and five elements' mean surface energies within 21% of measurement; compounds' are untested."}, "notes": ["The surface stress is rough: in our test on one face of a metal, it went from 0.8 to 1.9 N/m with the mesh and the thickness.", "The cut breaks 37.5 Li–Ga (2.80 to 3.13 Å), 6.3 Ga–Ga (2.61 Å) and 6.3 Li–Y (3.46 Å) bonds per nm², for the two new faces together.", "The slab's two sides differ, so its energy and stress are their means, and any pair of numbers is in the order of the terminations.", "The slab is bare and stoichiometric. A learned potential (PET-OMat) chose its cut and starting positions, from which r²SCAN relaxed it, with its middle held. A reconstruction may have been missed, and no other thickness was tried."], "structure": {"cell": {"a": 4.297, "c": 6.911}, "sites": [["Li", "1a", 0, 0, 0], ["Y", "1b", 0, 0, 0.5], ["Ga", "2h", "1/3", "2/3", 0.1891], ["Ga", "2i", "2/3", "1/3", 0.2769]], "relaxed_in": "r²SCAN", "starting_structure": "a measured one from the Crystallography Open Database", "slab": {"atoms": 12, "thickness_A": 13.8, "surface_cell": {"a": 4.3, "b": 4.3, "gamma": 120.0}}}, "values": {"mean_surface_energy_J_per_m2": 0.85, "work_function_eV": [2.84, 4.31], "mean_tensile_surface_stress_averaged_over_directions_N_per_m": 0.7, "outer_atoms_move_out_from_slab_middle_A": [{"Li": -0.05}, {"Ga": -0.32}]}, "ground_state": {"method": "r²SCAN", "program": "dft", "energy_above_hull_meV_per_atom": 0, "magnetic_order": "none"}, "notes_on_the_results": {"notes": ["Another cut of this face gives 0.87 J/m²."]}, "run_times": {"this_property": ["The learned potential PET-OMat, first guess at the structure, which DFT may not use (6 atoms): 7 s on 4 vCPUs (Intel Xeon).", "The learned potential PET-OMat, screening and relaxations of candidate slabs, 3 runs (at most 112 atoms): from 56 s (1 face) to 6.8 min (12 faces) on 16 vCPUs (AMD EPYC), summing to 8.7 min.", "r²SCAN relaxation in a fixed cell (12 atoms, 81 k-points, cell with vacuum, 5 steps): 14 s on 4 vCPUs (AMD EPYC 9R45).", "r²SCAN relaxation in a fixed cell, 5 runs (cell with vacuum): from 24 s (24 atoms, 54 k-points, 6 steps) to 2.6 min (60 atoms, 25 k-points, 5 steps) on 16 vCPUs, summing to 5.6 min.", "r²SCAN single point, 7 runs: from 19 s (12 atoms, 169 k-points, cell with vacuum) to 5.4 min (30 atoms, 91 k-points, cell with vacuum) on 4 vCPUs (Intel Xeon), summing to 14 min.", "r²SCAN single point, 3 runs (24 atoms, 104 k-points, cell with vacuum): 21 to 43 s each on 16 vCPUs, summing to 88 s.", "r²SCAN single point (60 atoms, 49 k-points, cell with vacuum): 7 s on one H100 GPU.", "Together these used 5.2 vCPU-hours and 7 s of an H100.", "These runs were for 6 cuts of its faces together."]}}